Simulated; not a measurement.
{"formula": "Fe3TeO8", "space_group": "P2", "property": "electric field gradients and quadrupole couplings", "method": {"name": "r²SCAN+U (U = 2.5 eV on Fe)", "program": "dft", "known_error": "In our tests on 74 crystals, none a known magnet or with a U, 83 quadrupole couplings lay typically 10% from the measured ones, but small ones can be far off, and in four salts with nearly degenerate d orbitals Fe's Mössbauer splittings were mostly 1.6 to 3 times too large."}, "notes": ["The gradients are for atoms at rest. Vzz is the tensor's principal value of largest size. A coupling is the size of eQVzz/h, for the isotope's tabulated quadrupole moment Q (Stone, IAEA, INDC(NDS)-0833, 2021). A site's number counts its element's sites in the structure's order.", "Spin–orbit coupling is left out, which can move the gradients at and beside Te. In our tests it moved some heavy elements' by next to nothing, and Bi's in Bi₂Se₃ by over half.", "The gradients are those of the magnetic state, whose order, uneven filling of the orbitals or slight distortion can give a site a gradient or an asymmetry that the structure's symmetry forbids. Where it makes a site's atoms differ, the largest is given. An NQR line leaves out the hyperfine field of that order, which would split it.", "The remaining notes are on the crystal's structure and ground state.", "In our tests on oxides, the gap in r²SCAN with a U missed measured ones by 0.5 eV on average, and was about as often too wide as too narrow.", "r²SCAN+U can choose the wrong magnetic order, or give one to a crystal that really has none."], "caution": "Some of these results are doubtful; see the notes after them.", "structure": {"cell": {"a": 4.554, "b": 5.546, "c": 4.953, "beta": 90.86}, "sites": [["Fe", "1a", 0, 0, 0], ["Fe", "1b", 0, 0.3188, 0.5], ["Fe", "1c", 0.5, 0.4798, 0], ["Te", "1d", 0.5, 0.8096, 0.5], ["O", "2e", 0.2098, 0.275, 0.8165], ["O", "2e", 0.247, 0.0443, 0.334], ["O", "2e", 0.2741, 0.7759, 0.8206], ["O", "2e", 0.269, 0.5507, 0.3315]], "relaxed_in": "r²SCAN+U (U = 2.5 eV on Fe)", "starting_structure": "a calculated one from the Alexandria database"}, "values": {"sites": {"Fe1": {"Vzz_1e21_V_per_m2": -2.65, "asymmetry": 0.32}, "Fe2": {"Vzz_1e21_V_per_m2": -3.62, "asymmetry": 0.14}, "Fe3": {"Vzz_1e21_V_per_m2": 3.25, "asymmetry": 0.72}, "Te": {"Vzz_1e21_V_per_m2": -4.11, "asymmetry": 0.28}, "O1": {"Vzz_1e21_V_per_m2": -8.98, "asymmetry": 0.91, "Vzz_axis": "at 87° to its shortest bond (to Fe)", "isotope": "17O", "quadrupole_coupling_size_MHz": 5.56, "highest_NQR_line_MHz": 1.49}, "O2": {"Vzz_1e21_V_per_m2": 11.6, "asymmetry": 0.76, "Vzz_axis": "towards a neighbouring Te", "isotope": "17O", "quadrupole_coupling_size_MHz": 7.17, "highest_NQR_line_MHz": 1.97}, "O3": {"Vzz_1e21_V_per_m2": 11.3, "asymmetry": 0.86, "Vzz_axis": "towards a neighbouring Te", "isotope": "17O", "quadrupole_coupling_size_MHz": 7.0, "highest_NQR_line_MHz": 1.9}, "O4": {"Vzz_1e21_V_per_m2": -10.1, "asymmetry": 0.89, "Vzz_axis": "at 84° to its shortest bond (to Te)", "isotope": "17O", "quadrupole_coupling_size_MHz": 6.24, "highest_NQR_line_MHz": 1.68}}}, "ground_state": {"method": "r²SCAN+U", "program": "dft", "energy_above_hull_meV_per_atom": 71, "magnetic_order": "ferrimagnetic"}, "notes_on_the_results": {"notes": ["By Löwdin's projections, O2's p orbital along the axis of Vzz holds 1.51 electrons, and the two across it 1.80 each on average; O3's p orbital along the axis of Vzz holds 1.52 electrons, and the two across it 1.80 each on average; O4's p orbital along the axis of Vzz holds 1.85 electrons, and the two across it 1.63 each on average. These counts move charge from anions to cations, so they compare only between sites with like neighbours, and to about 0.03 electron. In our tests such counts followed large changes of a gradient, but not always those of about 10%.", "Where the asymmetry is near 1, Vzz's sign and axis say little.", "The remaining notes are on the crystal's structure and ground state.", "The electrons with a U may settle in several states, and this is the lowest that a search found in this cell."]}, "run_times": {"this_property": ["r²SCAN+U single point with electric field gradients (12 atoms, 300 k-points, spin-polarised): 42 s on 16 vCPUs (AMD EPYC).", "r²SCAN+U single point (12 atoms, 300 k-points, spin-polarised): 44 s on 16 vCPUs (AMD EPYC).", "Together these used 23 vCPU-minutes."]}}